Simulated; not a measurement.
{"formula": "BaVSe3", "space_group": "P6_3/mmc", "property": "shifts of the vibrations at Γ with pressure", "method": {"name": "harmonic modes at Γ, from force constants by displacements in r²SCAN, in cells with 2% less and more volume, with the shape and atoms relaxed, in the same magnetic order", "program": "The DFT code, with our own scripts for the modes and their slopes", "known_error": "In our only test on a metal, Sb, the slope was nearly twice the measured one, while in 14 insulators without moments, half of 62 measured slopes, all under 10 cm⁻¹ per GPa, were met within 0.4."}, "notes": ["A Grüneisen parameter is −d ln ν/d ln V, and a slope is that times the frequency over the bulk modulus, both at zero pressure and 0 K.", "A line whose frequency is imaginary or zero is given no shift.", "Under 50 cm⁻¹ neither a Grüneisen parameter nor a slope counts as a value, since a small error in the forces can change them much.", "In our tests, two codes' Grüneisen parameters differed by up to 0.15 for lines above 170 cm⁻¹, and mostly by up to 0.4 for those from 90 to 150, and none under 90 was compared. For a line near 90 cm⁻¹ that pressure softens fast, they were −5.9 and −4.4.", "A negative frequency is an imaginary one.", "The k-points can move a metal's low modes far: in our tests a denser mesh raised one by half in one metal, and made a large imaginary one real in another.", "The remaining notes are on the crystal's structure and ground state.", "A real form can lie above another if it is made at high pressure or temperature. DFT can also misrank two forms, as r²SCAN puts rutile above anatase, and hcp Co above bcc.", "Without a U, r²SCAN can turn an insulating sulfide or selenide with moments into a metal, as r²SCAN did GaV₄S₈ in our tests, though most such metals had no gap in HSE06 either.", "r²SCAN can give a metal moments that are too large, or that the real one lacks, and can choose the wrong order."], "caution": "Some of these results are doubtful; see the notes after them.", "values": {"highest_mode_slope_cm-1_per_GPa": null, "highest_mode_gruneisen_parameter": null, "least_gruneisen_parameter_of_modes_from_50_cm-1": null, "modes": [{"frequency_cm-1": -67, "symmetry": "E2u", "allowed_in": "neither Raman nor infrared", "gruneisen_parameter": null, "slope_cm-1_per_GPa": null, "kinetic_energy_and_motion": "V 80%, Se 20%"}, {"frequency_cm-1": -65, "symmetry": "E1g", "allowed_in": "Raman", "gruneisen_parameter": null, "slope_cm-1_per_GPa": null, "kinetic_energy_and_motion": "Se 100%"}, {"frequency_cm-1": -35, "symmetry": "B1u", "allowed_in": "neither Raman nor infrared", "gruneisen_parameter": null, "slope_cm-1_per_GPa": null, "kinetic_energy_and_motion": "Se 100%"}, {"frequency_cm-1": 36, "symmetry": "A2u", "allowed_in": "infrared", "gruneisen_parameter": null, "slope_cm-1_per_GPa": null, "kinetic_energy_and_motion": "Ba 57%, V 34%"}, {"frequency_cm-1": 47, "symmetry": "B1g", "allowed_in": "neither Raman nor infrared", "gruneisen_parameter": null, "slope_cm-1_per_GPa": null, "kinetic_energy_and_motion": "Ba 100%"}, {"frequency_cm-1": 49, "symmetry": "A2g", "allowed_in": "neither Raman nor infrared", "gruneisen_parameter": null, "slope_cm-1_per_GPa": null, "kinetic_energy_and_motion": "Se 100%"}, {"frequency_cm-1": 52, "symmetry": "E2g", "allowed_in": "Raman", "gruneisen_parameter": null, "slope_cm-1_per_GPa": null, "kinetic_energy_and_motion": "Ba 84%, Se 16%"}, {"frequency_cm-1": 64, "symmetry": "E1u", "allowed_in": "infrared", "gruneisen_parameter": null, "slope_cm-1_per_GPa": null, "kinetic_energy_and_motion": "Ba 65%, Se 28%"}, {"frequency_cm-1": 74, "symmetry": "A2u", "allowed_in": "infrared", "gruneisen_parameter": null, "slope_cm-1_per_GPa": null, "kinetic_energy_and_motion": "V 54%, Se 35%; stretches V–Se"}, {"frequency_cm-1": 105, "symmetry": "E2g", "allowed_in": "Raman", "gruneisen_parameter": null, "slope_cm-1_per_GPa": null, "kinetic_energy_and_motion": "Se 85%, Ba 15%"}, {"frequency_cm-1": 119, "symmetry": "E1u", "allowed_in": "infrared", "gruneisen_parameter": null, "slope_cm-1_per_GPa": null, "kinetic_energy_and_motion": "Se 81%, V 16%"}, {"frequency_cm-1": 157, "symmetry": "E2g", "allowed_in": "Raman", "gruneisen_parameter": null, "slope_cm-1_per_GPa": null, "kinetic_energy_and_motion": "Se 100%"}, {"frequency_cm-1": 160, "symmetry": "E2u", "allowed_in": "neither Raman nor infrared", "gruneisen_parameter": null, "slope_cm-1_per_GPa": null, "kinetic_energy_and_motion": "Se 80%, V 20%; stretches V–Se"}, {"frequency_cm-1": 165, "symmetry": "B1g", "allowed_in": "neither Raman nor infrared", "gruneisen_parameter": null, "slope_cm-1_per_GPa": null, "kinetic_energy_and_motion": "Se 100%"}, {"frequency_cm-1": 176, "symmetry": "B2u", "allowed_in": "neither Raman nor infrared", "gruneisen_parameter": null, "slope_cm-1_per_GPa": null, "kinetic_energy_and_motion": "Se 95%"}, {"frequency_cm-1": 189, "symmetry": "E1u", "allowed_in": "infrared", "gruneisen_parameter": null, "slope_cm-1_per_GPa": null, "kinetic_energy_and_motion": "V 64%, Se 36%; stretches V–Se"}, {"frequency_cm-1": 203, "symmetry": "A1g", "allowed_in": "Raman", "gruneisen_parameter": null, "slope_cm-1_per_GPa": null, "kinetic_energy_and_motion": "Se 100%"}, {"frequency_cm-1": 328, "symmetry": "B2u", "allowed_in": "neither Raman nor infrared", "gruneisen_parameter": null, "slope_cm-1_per_GPa": null, "kinetic_energy_and_motion": "V 95%; stretches V–Se"}], "bulk_modulus_GPa": 45, "percent_change_of_axes_for_1_percent_of_volume": {"a": 0.37, "c": 0.25}}, "structure": {"cell": {"a": 6.983, "c": 6.024}, "sites": [["Ba", "2c", "1/3", "2/3", 0.25], ["V", "2a", 0, 0, 0], ["Se", "6h", 0.8333, 0.6666, 0.25]], "relaxed_in": "r²SCAN", "starting_structure": "a measured one from the Crystallography Open Database"}, "ground_state": {"method": "r²SCAN", "program": "dft", "energy_above_hull_meV_per_atom": 21, "magnetic_order": "ferromagnetic"}, "notes_on_the_results": {"notes": ["If it's really a metal, free electrons largely hide the infrared lines.", "Unless it comes from the unevenness of this run's forces, an imaginary frequency means that in r²SCAN the crystal would distort along that vibration. Moving the atoms along the vibration at 67i cm⁻¹ would lower the space group to Cmc2_1 or C222_1, or further, depending on how its components are combined.", "No shift counts as a value, since the structure comes out unstable.", "In at least one of the cells the forces are far from proportional to the displacements, so these figures are rough.", "Its harmonic spectrum, by frozen waves, has a mode of 68i cm⁻¹ at M, so the crystal may distort at 0 K, and all of this is for the undistorted structure. r²SCAN can invent an imaginary mode in a magnetic metal: in our test it gave a stable ferromagnet (hcp Co) a large one, in two programs.", "The remaining notes are on the crystal's structure and ground state.", "Another structure of this formula, one from the Materials Project in space group Cmc2_1, lies 15 meV per atom below the crystal."]}, "run_times": {"this_property": ["r²SCAN relaxation in a fixed cell, 5 runs (10 atoms, 392 k-points, spin-polarised): from 16 s (1 step) to 32 s (3 steps) on 16 vCPUs (AMD EPYC), summing to 1.8 min.", "r²SCAN finite-difference Γ-point phonons with their ground state, 3 runs (10 atoms, 392 k-points, spin-polarised): 4.0 to 16 min each on 16 vCPUs (AMD EPYC), summing to 28 min.", "Together these used 7.9 vCPU-hours."]}}